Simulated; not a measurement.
{"formula": "FeSi", "space_group": "P2_13", "property": "relaxed structure and ground state", "method": {"name": "r²SCANh", "program": "dft", "in_general": "The crystal is relaxed with density functional theory in a plane-wave PAW code, using r²SCANh, a hybrid of r²SCAN with a tenth of exact exchange, with spin. DFT starts from a learned potential's guess (PET-MAD or PET-OMat) where that lies near the starting structure, and from the starting structure too where the guess goes far. A few collinear magnetic orders are tried wherever a moment survives, and the relaxation keeps the starting symmetry unless such an order lowers it. All this is at 0 K, for perfectly ordered crystals, without zero-point energy, spin–orbit coupling, a Hubbard U or long-range dispersion forces. Here r²SCAN relaxes each crystal first and searches its magnetic orders. r²SCANh then relaxes it again on a coarser k-mesh, and its energy is corrected to the usual mesh by the change that r²SCAN shows between the two. That leaves an error of about 2 meV per atom in an insulator, and up to 20 in a metal. Where both functionals give a crystal no moments and a gap of over 0.15 eV, and r²SCAN shows that the coarser mesh displaces its structure, that is corrected in the same way."}, "caution": "Some of these results are doubtful; see the notes after them.", "values": {"volume_Å3_per_atom": 11.12, "density_g_per_cm3": 6.27, "formation_energy_eV_per_atom": -0.147, "band_gap_eV": 0.22, "least_direct_gap_eV": 0.38, "magnetic_order": "antiferromagnetic", "net_spin_moment_μB_per_formula_unit": 0.0, "largest_atomic_spin_moment_μB": 1.75}, "structure": {"cell": {"a": 4.464}, "sites": [["Fe", "4a", 0.1103, 0.1103, 0.1103], ["Si", "4a", 0.4042, 0.4042, 0.4042]], "relaxed_in": "r²SCANh", "starting_structure": "a calculated one from the Materials Project", "before_relaxation": {"space_group": "P2_13", "cell": {"a": 4.402}, "sites": [["Fe", "4a", 0.1131, 0.1131, 0.1131], ["Si", "4a", 0.4087, 0.4087, 0.4087]]}}, "notes_on_the_results": {"notes": ["Relaxed FeSi: space group P2_13, 8 atoms in the primitive cell, 11.12 Å³ per atom, 6.27 g/cm³", "Neighbours: Fe has 7 Si (1 at 2.27, 3 at 2.36 and 3 at 2.48 Å) and 6 Fe at 2.74 Å. Si has 7 Fe (1 at 2.27, 3 at 2.36 and 3 at 2.48 Å). The shortest Si–Si distance is 2.76 Å.", "Formation energy: −0.147 eV per atom, from ferromagnetic bcc Fe (space group Im-3m) and Si (space group Fd-3m).", "Magnetism: antiferromagnetic, with no net moment. Spins are opposed in 1/3 of the Fe–Fe pairs at 2.74 Å. The moments within atomic spheres, whose radii are about 0.4 of each atom's shortest bond and so grow with it, are Fe ±1.75 and ±1.72; Si ±0.09 and 0.00 μB. r²SCAN searched the magnetic orders from 14 collinear starts, and its best with opposed spins was then relaxed in r²SCANh, as were parallel spins. In r²SCANh it lies 80 meV per Fe below them, give or take 40 on these k-meshes. So that difference isn't given as the energy between orders. In r²SCAN itself, the best order with opposed spins lies 1.9 meV per Fe below parallel spins.", "This order strains the crystal by up to 2.2% and shifts atoms by up to 0.08 Å, which is averaged out in the structure above.", "r²SCANh began from r²SCAN's result, and ran on a coarser k-mesh. r²SCAN makes this crystal a metal, unlike r²SCANh, so it can't correct the energy for that mesh, which may leave it off by a few meV per atom.", "r²SCAN had relaxed the crystal to 10.97 Å³ per atom.", "Band gap (r²SCANh): 0.22 eV, indirect. The least direct gap is 0.38 eV. That is in the zone of the magnetic cell, which is twice as large as the crystal's primitive cell and folds its bands. On this structure r²SCAN has no gap."]}, "run_times": {"this_calculation": ["r²SCAN single point, 10 runs: from 9 s (8 atoms, 1,024 k-points) to 1.7 min (8 atoms, 432 k-points, spin-polarised, light settings) on 4 vCPUs, summing to 6.7 min.", "r²SCAN single point, 16 runs (spin-polarised): from 12 s (8 atoms, 432 k-points, light settings) to 2.2 min (16 atoms, 216 k-points, light settings) on 16 vCPUs, summing to 19 min.", "r²SCAN relaxation, 9 runs (spin-polarised): from 19 s (8 atoms, 432 k-points, 6 steps) to 6.3 min (16 atoms, 180 k-points, 10 steps) on 16 vCPUs (Intel Xeon), summing to 28 min.", "r²SCAN relaxation (8 atoms, 432 k-points, 6 steps): 95 s on 4 vCPUs (Intel Xeon).", "r²SCANh single point, 9 runs: from 11 s (8 atoms, 128 k-points) to 17 min (16 atoms, 64 k-points, spin-polarised) on 16 vCPUs, summing to 54 min.", "r²SCANh relaxation, 2 runs (spin-polarised): 1.9 min (8 atoms, 128 k-points, 4 steps) and 52 min (16 atoms, 64 k-points, 11 steps) on 16 vCPUs.", "r²SCAN single point with band energies (16 atoms, 504 k-points, bands at 326 k-points, spin-polarised): 3.8 min on 16 vCPUs (Intel Xeon).", "r²SCANh single point with band energies, 3 runs (16 atoms, 90 k-points, spin-polarised): from 17 min (bands at 5 k-points) to 26 min (bands at 10 k-points) on 16 vCPUs, summing to 60 min.", "Together these used 59 vCPU-hours."]}}